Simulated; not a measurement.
{"formula": "Ta5MnRu4", "space_group": "P4/mmm", "property": "Mössbauer parameters", "of": {"nucleus": "99Ru"}, "method": {"name": "r²SCAN", "program": "dft", "known_error": "In our tests its isomer shifts missed 11 measured ones by 0.06 mm/s on average, of a range of 1.9."}, "notes": ["The parameters are for atoms at rest. Velocities are for the γ ray of 89.4 keV. The coupling is eQVzz, for the excited level's tabulated quadrupole moment Q of +231 mb (Stone, IAEA, INDC(NDS)-0833, 2021). A site's number counts its element's sites in the structure's order.", "The hyperfine field rests on the calculated magnetic order, leaves out its orbital and dipolar parts, which can be as large, and isn't given as a value. In our tests on two oxides, with parallel spins, it was 0.9 and 2.9 times the measured one.", "The isomer shift is against Ru metal, from the density at the nucleus by a straight line that is fitted to the measured shifts of 11 sites. Four of those are complex ions, which we calculated in salts of our own choice. We haven't compared this nucleus's calculated couplings with measured ones.", "Spin–orbit coupling is left out, which can move the gradients at and beside Ta. In our tests it moved some heavy elements' by next to nothing, and Bi's in Bi₂Se₃ by over half.", "The gradients are those of the magnetic state, whose order, uneven filling of the orbitals or slight distortion can give a site a gradient or an asymmetry that the structure's symmetry forbids."], "caution": "The crystal's structure or ground state is in some doubt; see the notes after the results.", "values": {"sites": {"Ru1": {"isomer_shift_mm_per_s": 0.0, "quadrupole_coupling_mm_per_s": 0.04, "Vzz_1e21_V_per_m2": 0.58, "asymmetry": 0, "Vzz_axis": "along c", "contact_hyperfine_field_T": null}, "Ru2": {"isomer_shift_mm_per_s": 0.0, "quadrupole_coupling_mm_per_s": -0.04, "Vzz_1e21_V_per_m2": -0.54, "asymmetry": 0, "Vzz_axis": "along c", "contact_hyperfine_field_T": null}}, "mean_isomer_shift_mm_per_s": 0.0}, "structure": {"cell": {"a": 3.052, "c": 16.569}, "sites": [["Ta", "1a", 0, 0, 0], ["Ta", "2g", 0, 0, 0.205], ["Ta", "2g", 0, 0, 0.408], ["Mn", "1d", 0.5, 0.5, 0.5], ["Ru", "2h", 0.5, 0.5, 0.0969], ["Ru", "2h", 0.5, 0.5, 0.3122]], "relaxed_in": "r²SCAN", "starting_structure": "a calculated one from the Alexandria database"}, "ground_state": {"method": "r²SCAN", "program": "dft", "energy_above_hull_meV_per_atom": 69, "magnetic_order": "antiferromagnetic", "kind_of_order_is_decided_in_this_method": false}, "notes_on_the_results": {"notes": ["At Ru1, a coarser mesh of k-points changes the quadrupole coupling by 0.01 mm/s.", "At Ru1 the calculation gives a contact hyperfine field of size 2.2 T.", "At Ru2, a coarser mesh of k-points changes the quadrupole coupling by 0.01 mm/s.", "At Ru2 the calculation gives a contact hyperfine field of size 0.1 T.", "By Löwdin's projections, Ru1's d orbitals hold 7.34 electrons, and dxy + dx²−y² − (dxz + dyz)/2 − dz² is −0.08, with z along the axis of Vzz; Ru2's d orbitals hold 7.33 electrons, and dxy + dx²−y² − (dxz + dyz)/2 − dz² is −0.03, with z along the axis of Vzz. These counts move charge from anions to cations, so they compare only between sites with like neighbours, and to about 0.03 electron. A positive imbalance makes Vzz more positive, but uneven p orbitals, which aren't counted, often outweigh it.", "The remaining notes are on the crystal's structure and ground state.", "The magnetic order is undecided, since the lowest states are too close to rank with confidence. DFT often gives a metal weak moments that the real one lacks, so this one's may not be real."]}, "run_times": {"this_property": ["r²SCAN single point with electric field gradients, 2 runs (20 atoms, spin-polarised): 1.7 min (288 k-points) and 3.2 min (648 k-points) on 16 vCPUs (AMD EPYC).", "r²SCAN single point (20 atoms, 288 k-points, spin-polarised): 1.8 min on 16 vCPUs (AMD EPYC).", "Together these used 1.8 vCPU-hours."]}}